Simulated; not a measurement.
{"formula": "MnN", "space_group": "Fm-3m", "property": "lattice thermal conductivity", "of": {"temperature_K": 600}, "method": {"name": "the phonons' Boltzmann equation with three-phonon, four-phonon and isotope scattering but none by electrons or spins, and wave-like tunnelling between branches, on forces from r²SCAN", "program": "The DFT code, phono3py 4.13 and FourPhonon 1.3, with our own scripts for the force constants", "known_error": "In our test on six metals, against the lattice's part in published calculations that have the electrons' scattering, three came within 15% and three were about 2 to 4 times too high, and four carbides and nitrides that we checked for their high values were 4 to 9 times too high."}, "notes": ["The conductivity is a mean over directions, for the perfect lattice as it is at 0 K, whether or not that survives to this temperature.", "The force constants were fitted to the forces in 66 randomly displaced supercells, without the long-range forces of Born charges, which need a gap.", "In r²SCAN the crystal has no gap, or one of under 0.1 eV. Heat that electrons carry, which is most of a good metal's, is left out, and so is their scattering of phonons. In our test, InAs, InSb and black phosphorus, whose calculated gaps are under 0.1 eV, came within 13% of their measured conductivities. Cu, TiC and θ-TaN came within 15% of the lattice's part in published calculations that have that scattering, but W was 4 times as high. Al was about 2 to 3.5 times as high as published even without it. TiN, HfN, TaC and NbC, which were checked for their high values, were 4 to 9 times as high as published lattice parts.", "The strongest bonds set the cubic forces' share, which says little of a loosely held atom.", "The carriers' medians are weighted by the heat that each mode carries, and that of the free path needn't be the product of the other two. These medians follow whichever modes still carry the heat, so more scattering can raise them.", "Branches are counted from the lowest at each wavevector.", "The phonons' mesh has 9,261 wavevectors, and a listed mode's share of the heat is that of all its equivalent wavevectors together. The modes nearest Γ also stand for the longer waves that the mesh misses, so their shares, and those of the lowest frequencies, depend on the mesh.", "Tunnelling between branches is in the conductivity, and is left out of the shares of the heat and of the medians. Tunnelling isn't calculated again for any figure in grains, with one isotope or without four-phonon scattering.", "The grains' walls are taken to scatter every phonon.", "The heat capacity and the diffusivity too are the vibrations' alone.", "The supercells' electrons are smeared by 0.2 eV, which weakens any anomaly that comes from the Fermi surface.", "Wavevectors q are in the reciprocal axes of the conventional cell.", "The remaining notes are on the crystal's structure and ground state.", "r²SCAN can give a metal moments that are too large, or that the real one lacks, and can choose the wrong order.", "r²SCAN's large moments on Mn made several metals' volumes over 5% too large in our tests."], "caution": "Some of these results are doubtful; see the notes after them.", "structure": {"cell": {"a": 4.188}, "sites": [["Mn", "4a", 0, 0, 0], ["N", "4b", 0.5, 0.5, 0.5]], "relaxed_in": "r²SCAN", "starting_structure": "a calculated one from the Materials Project"}, "values": {"conductivity_W_per_m_K": 12, "isotopically_pure_conductivity_W_per_m_K": 12, "conductivity_in_100_nm_grains_W_per_m_K": 8.9, "lattice_thermal_diffusivity_mm2_per_s": 2.8, "isochoric_heat_capacity_MJ_per_m3_K": 4.27, "heat_carriers": {"median_free_path_nm": 14, "median_speed_km_per_s": 3.9, "median_lifetime_ps": 3.4, "percent_of_heat_capacity_that_carries_half_the_heat": 2.1}, "frequency_below_which_heat_is_carried_cm-1": {"50%": 142, "90%": 397}, "percent_of_heat_by_frequency_cm-1": {"0 to 50": 7, "50 to 100": 23, "100 to 150": 25, "150 to 200": 17, "200 to 250": 7, "250 to 300": 8, "300 to 350": 1, "350 to 400": 2, "400 to 450": 5, "over 450": 5}, "percent_of_heat_by_branch": {"1": 16, "2": 35, "3": 38, "4": 2, "5": 4, "6": 5}, "modes_that_carry_the_most_heat": [{"branch": 3, "at": "q = (1/21, 1/21, 1/21)", "equivalent_wavevectors": 8, "frequency_cm-1": 55, "speed_km_per_s": 8.2, "lifetime_ps": 51, "percent_of_heat": 10.6}, {"branch": 2, "at": "q = (2/21, 2/21, 0)", "equivalent_wavevectors": 12, "frequency_cm-1": 47, "speed_km_per_s": 4.3, "lifetime_ps": 36, "percent_of_heat": 2.4}, {"branch": 1, "at": "q = (2/21, 0, 0)", "equivalent_wavevectors": 6, "frequency_cm-1": 33, "speed_km_per_s": 4.2, "lifetime_ps": 54, "percent_of_heat": 2.1}, {"branch": 2, "at": "q = (2/21, 0, 0)", "equivalent_wavevectors": 6, "frequency_cm-1": 33, "speed_km_per_s": 4.2, "lifetime_ps": 54, "percent_of_heat": 2.1}, {"branch": 3, "at": "q = (2/21, 2/21, 0)", "equivalent_wavevectors": 12, "frequency_cm-1": 88, "speed_km_per_s": 7.8, "lifetime_ps": 9.2, "percent_of_heat": 2.0}, {"branch": 3, "at": "q = (1/7, 1/7, 1/21)", "equivalent_wavevectors": 24, "frequency_cm-1": 131, "speed_km_per_s": 7.0, "lifetime_ps": 6.3, "percent_of_heat": 1.9}, {"branch": 3, "at": "q = (1/7, 1/21, 1/21)", "equivalent_wavevectors": 24, "frequency_cm-1": 101, "speed_km_per_s": 7.3, "lifetime_ps": 5.0, "percent_of_heat": 1.8}, {"branch": 3, "at": "q = (4/21, 2/21, 2/21)", "equivalent_wavevectors": 24, "frequency_cm-1": 145, "speed_km_per_s": 6.7, "lifetime_ps": 6.2, "percent_of_heat": 1.6}], "heat_capacity_weighted_anharmonic_linewidth_percent_of_frequency": 3.3, "cubic_forces_at_classical_thermal_displacements_percent_of_harmonic": 24, "four_phonon_percent_of_heat_carrying_phonons_scattering": 11, "tunnelling_percent_of_conductivity": 2}, "ground_state": {"method": "r²SCAN", "program": "dft", "energy_above_hull_meV_per_atom": 0, "magnetic_order": "antiferromagnetic"}, "notes_on_the_results": {"notes": ["The forces are those of the antiferromagnetic state that was calculated, at 0 K. Its spins then have less symmetry than the crystal, so the fit averages the force constants over their domains, and misses the harmonic forces by 10.6%. Heat that the spins carry is left out, and so is their scattering of phonons. That scattering would lower the lattice's part, above all where the spins are disordered.", "The conductivity would be 15% higher without four-phonon scattering, and 2% lower in the relaxation-time approximation.", "Our own correction for the longest sound waves, which phono3py's mesh samples poorly, gives 8% of the conductivity.", "A separate calculation of its harmonic spectrum, by frozen waves, found no imaginary mode at its own wavevectors.", "The remaining notes are on the crystal's structure and ground state.", "In its magnetic order, a distortion strains the crystal by up to 1.0%, which is averaged out in the structure that is given."]}, "run_times": {"this_property": ["Drawing of randomly displaced supercells: 1 s on 4 vCPUs (AMD EPYC).", "r²SCAN single point, 70 runs (spin-polarised): from 33 s (16 atoms, 6×6×6 k-mesh) to 3.7 min (32 atoms, 144 k-points) on 16 vCPUs, summing to 2.2 h.", "phono3py and FourPhonon, phonon Boltzmann transport with three-phonon scattering and randomly sampled four-phonon processes, after a fit of force constants to given forces (2 atoms, 9,261 three-phonon q-points): 1.7 min on 16 vCPUs (Intel Xeon).", "Together these used 35 vCPU-hours."]}}